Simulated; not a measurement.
{"material": "amorphous Nb₇₃La₂₀Si₇ oxide", "nominal_atomic_percent": {"La": 6.13, "Nb": 22.36, "O": 69.37, "Si": 2.14}, "how_its_cells_were_made": "The learned potential PET-MAD-S 1.6 cooled 6 melts of about 98 atoms (starting temperature 3300 to 3700 K) at 72 to 82 K/ps, with its pressure corrected to DFT's, to 45% of their starting temperature, and then to 300 K in a few ps. VASP, in r²SCAN+rVV10 without spin, then relaxed each glass's atoms and volume at 0 K. Springs kept the hot anions from pairing. So fast a quench leaves more disorder than a real glass has, and the composition may really crystallise or unmix.", "cell": "Number 5 of 6. One cell's values scatter about the glass's.", "atoms_in_the_cell": {"La": 6, "Nb": 22, "O": 68, "Si": 2}, "structure": {"method": "A learned potential's quench, last relaxed in r²SCAN+rVV10 by our DFT code.", "cubic_cell_side_angstrom": 11.303, "positions_angstrom": {"La": [[6.58, 0.56, 0.09], [1.28, 1.92, 8.61], [8.32, 5.58, 2.04], [7.15, 10.3, 6.83], [2.93, 10.84, 1.58], [10.24, 2.27, 5.28]], "Nb": [[2.27, 7.46, 1.81], [2.74, 3.01, 5.55], [3.92, 9.91, 9.75], [10.75, 0.16, 2.55], [7.66, 3.34, 7.26], [1.67, 5.97, 5.05], [6.12, 3.23, 4.24], [0.2, 10.29, 6.12], [9.42, 8.09, 8.45], [4.94, 1.3, 8.26], [4.84, 5.15, 7.15], [1.77, 7.55, 7.93], [2.8, 5.28, 10.16], [9.22, 6.12, 6.06], [5.53, 8.85, 2.88], [3.71, 10.94, 5.45], [7.05, 8.08, 11.1], [10.65, 8.37, 0.9], [9.94, 10.74, 10.19], [9.28, 3.03, 10.68], [6.32, 4.23, 10.49], [7.4, 11.3, 3.55]], "O": [[1.99, 3.71, 10.05], [3.91, 8.54, 1.83], [1.16, 6.01, 6.84], [6.95, 5.81, 11.28], [5.76, 3.82, 6.12], [8.07, 7.47, 9.57], [1.11, 2.67, 6.44], [3.63, 2.65, 7.33], [0.37, 6.87, 1.27], [6.61, 7.79, 1.77], [0.18, 0.1, 9.66], [2.54, 9.53, 10.82], [10.97, 0.43, 6.99], [10.49, 10.39, 0.74], [10.09, 9.14, 5.43], [5.14, 0.6, 6.21], [8.29, 8.13, 6.98], [9.58, 4.13, 0.8], [2.56, 6.63, 3.41], [5.39, 8.57, 10.42], [9.1, 10.1, 8.52], [2.88, 7.52, 5.99], [3.3, 0.25, 8.66], [9.01, 7.51, 0.87], [6.58, 4.64, 3.23], [4.95, 7.66, 4.28], [8.94, 7.06, 4.26], [9.38, 2.86, 7.38], [10.21, 8.97, 2.83], [1.51, 4.21, 4.46], [3.26, 8.61, 8.41], [6.48, 1.63, 3.22], [3.39, 4.93, 5.86], [0.1, 11.14, 4.36], [10.45, 8.68, 10.24], [0.31, 8.76, 7.62], [7.09, 2.98, 0.36], [1.43, 6.72, 9.52], [8.94, 1.04, 10.68], [10.12, 1.8, 2.96], [1.29, 9.1, 1.85], [7.76, 5.32, 6.72], [8.1, 3.85, 9.42], [10.08, 4.76, 5.28], [8.32, 0.3, 5.13], [2.81, 6.26, 0.5], [0.97, 0.73, 1.77], [0.19, 7.16, 4.5], [4.26, 3.1, 4.18], [4.51, 4.62, 10.74], [2.08, 10.2, 6.19], [5.94, 10.55, 2.07], [4.79, 9.38, 6.29], [2.75, 1.19, 4.9], [10.14, 6.5, 7.71], [6.85, 1.7, 7.71], [7.83, 2.95, 5.3], [5.75, 10.89, 8.8], [3.51, 5.72, 8.42], [5.98, 4.46, 8.51], [10.82, 2.91, 9.82], [5.39, 6.86, 6.7], [5.34, 2.2, 9.8], [4.41, 11.21, 11.16], [7.81, 9.75, 11.04], [8.63, 11.15, 2.23], [3.97, 10.26, 3.78], [6.74, 9.64, 4.31]], "Si": [[10.19, 8.12, 4.18], [4.46, 7.88, 5.8]]}}, "density": {"method": "The volume that VASP's r²SCAN+rVV10 gave after the learned potential's quench.", "known_error": "It was 4% from the measured density (root mean square) in 45 oxide glasses and dense films.", "g_per_cm3": 4.62}, "thermal_conductivity": {"method": "Calculated by the harmonic theory of Allen and Feldman, in r²SCAN+rVV10 without spin, by our plane-wave PAW DFT code. That relaxed the cell's atoms again at its volume, to 0.003 eV/Å, and found its force constants by perturbation theory, at 500 eV and Γ. They were interpolated to 4×4×4 wavevectors, with the long-ranged forces of the Born charges. A mode's diffusivity sums its couplings to the others by the heat flux, and we gave that sum's delta function a Gaussian's standard deviation of 1.1 meV, which is four spacings of the lower half of the modes. The modes have Bose–Einstein statistics, and the structure is frozen at every temperature. Anharmonicity, the long free paths of sound waves, any electrons' heat and a film's interfaces are left out.", "known_error": "It usually reads low, and it failed its check on films. For about 55 bulk oxide glasses at room temperature, it gave a median 0.8 of the measured value, and 0.65 to 1.1 for eight in ten. About a quarter of those were measured as diffusivities, which we multiplied by our own heat capacities. For 19 oxide and nitride films the median was 0.8 too, but that range was 0.5 to 1.6, and it predicted the changes between one laboratory's films no better than assuming none. In–Zn and In–Ga–Zn oxides read 0.45 to 0.75, and no oxide of Hf or Zr could be checked. Other temperatures are nearly unchecked, and the cold values can be much lower still, as Si₃N₄'s was at 100 K.", "at_300_k_w_per_m_k": 0.691, "along_x_y_and_z_at_300_k_w_per_m_k": [0.721, 0.69, 0.663], "by_temperature_w_per_m_k": {"100 K": 0.364, "150 K": 0.488, "200 K": 0.577, "250 K": 0.643, "300 K": 0.691, "400 K": 0.755, "500 K": 0.792, "600 K": 0.816}}, "dielectric_response": {"method": "Perturbation theory in r²SCAN+rVV10 by our DFT code, on a shifted 2×2×2 mesh, with the ions' part from the harmonic modes at Γ. One soft mode can dominate that part in a cell.", "known_error": "These weren't themselves checked against measurements. In 356 oxide cells both constants were a median 2% above those of a method in VASP, whose static constant erred by about 25% against measured oxides. That one was 1.6 to 1.8 times too high for five of nine films with much La or Zr, and only 0.4 to 0.6 of the four highest measured constants, those of Nb₂O₅, SrTa₂O₆, LaLuO₃ and a bismuth borate.", "electronic_dielectric_constant": 4.18, "static_dielectric_constant": 20.1, "mean_born_charges_e": {"La": 4.52, "Nb": 5.77, "O": -2.38, "Si": 3.8}}, "run_times": ["r²SCAN+rVV10 relaxation, perturbation theory with a field and Allen–Feldman sums in our DFT code (98 atoms): 594 s on 16 vCPUs (AMD EPYC)."]}